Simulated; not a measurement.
{"formula": "Sr2NiPaO6", "space_group": "C2/m", "property": "magnetic ground state among collinear orders", "method": {"name": "r²SCAN+U (U = 2.4 eV on Ni)", "program": "dft", "known_error": "On oxides and halides with a U in our tests, it told rightly whether a magnet has a net moment or is an antiferromagnet in 158 of 184, missed measured ordered moments by 0.3 μB on average, and gave an order to 10 of 11 that really have none."}, "notes": ["The moments are spins alone, and a site's is that within a sphere whose radius is about 0.4 of its atom's shortest bond.", "A label such as O1 counts that element's sites, in the structure's order.", "The values with spin–orbit coupling rest on a further run, with no atom moved and the spins started along c. All the others leave it out.", "Few compounds of Pa have been made, so a missing competing phase is likelier than usual.", "In our tests on oxides, the gap in r²SCAN with a U missed measured ones by 0.5 eV on average, and was about as often too wide as too narrow."], "caution": "Some of these results are doubtful; see the notes after them.", "values": {"magnetic_order": "ferromagnetic", "kind_of_order_is_decided_in_this_method": false, "net_moment_μB_per_formula_unit": 1.0, "magnetisation_T": 0.086, "site_moments_μB": {"Ni": 1.03, "O1": 0.05, "O2": -0.05}, "with_spin_orbit": {"sizes_of_spin_moments_μB": {"Ni": 1.04}, "net_spin_moment_μB_per_formula_unit": 1.01}, "without_it_on_the_same_k_points": {"sizes_of_spin_moments_μB": {"Ni": 1.03}, "net_spin_moment_μB_per_formula_unit": 1.0}, "list_of_orders": [{"order": "spins opposed in all of the Ni–Ni pairs at 5.64 Å and 2/3 at 5.74 Å", "energy_meV_per_magnetic_atom": -0.2}, {"order": "spins opposed in none of the Ni–Ni pairs at 5.64 Å and 2/3 at 5.74 Å", "energy_meV_per_magnetic_atom": -0.1}, {"order": "parallel spins", "energy_meV_per_magnetic_atom": 0}, {"order": "spins opposed in none of the Ni–Ni pairs at 5.64 Å and 1/3 at 5.74 Å", "energy_meV_per_magnetic_atom": 1.1}]}, "structure": {"cell": {"a": 10.002, "b": 5.636, "c": 5.742, "beta": 122.85}, "sites": [["Sr", "4i", 0.2569, 0, 0.7711], ["Ni", "2a", 0, 0, 0], ["Pa", "2d", 0, 0.5, 0.5], ["O", "4i", 0.2534, 0, 0.327], ["O", "8j", 0.0396, 0.236, 0.8079]], "relaxed_in": "r²SCAN+U (U = 2.4 eV on Ni)", "starting_structure": "a calculated one from the Alexandria database"}, "ground_state": {"method": "r²SCAN+U", "program": "dft", "energy_above_hull_meV_per_atom": 53}, "notes_on_the_results": {"notes": ["By their coarse meshes of k-points, the list's energies can be several meV off.", "The magnetic order is undecided, since the lowest states are too close to rank with confidence. One of them has opposed spins and no net moment, and the values are for another.", "No state is clearly lower than this one, of those found from seven collinear starts. The list's distances and energies, per Ni, are from rougher runs with fewer k-points, on the structure relaxed from parallel spins. With the full k-points, and relaxed only where that promised a gain, the best other state lies 0.2 meV per Ni lower. That is so slight that parallel spins are shown by convention. The gap depends on the order: in r²SCAN+U and on the same k-points, another state, with opposed spins and no net moment, has a gap that is 0.18 eV wider. In the rougher runs, an opposed order at +1.5 meV per Ni has a gap in r²SCAN+U that is 0.71 eV wider than parallel spins'. The list leaves out further states, from +1.5 up.", "The electrons with a U may settle in several states, and this is the lowest that a search found in this cell."]}}